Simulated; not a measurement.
{"formula": "Ba2MgSi2O7", "space_group": "C2/c", "property": "point defect", "of": {"defect": "O vacancy", "site": ["O", "8f", 0.1983, 0.1567, 0.7673]}, "method": {"name": "DD-RSH-CAM supercell at one k-point, with the atoms held where r²SCAN left them after a search in PBEsol, and corrected for its size", "program": "VASP 6.6.1, with our DFT code for the band gap and the permittivities, and pydefect 0.10.1 for the correction", "known_error": "Seven anion vacancies' levels were 0.2 eV from measured ones on average."}, "notes": ["The remaining notes are on the crystal's structure and ground state.", "The gap in r²SCAN is typically 20 to 30% too narrow, by our tests."], "caution": "Some of these results are doubtful; see the notes after them.", "structure": {"cell": {"a": 8.429, "b": 10.739, "c": 8.463, "beta": 110.77}, "sites": [["Ba", "8f", 0.2264, 0.0437, 0.4742], ["Mg", "4e", 0, 0.7417, 0.25], ["Si", "8f", 0.1145, 0.2835, 0.1367], ["O", "4e", 0, 0.3343, 0.25], ["O", "8f", 0.0291, 0.3523, 0.9551], ["O", "8f", 0.1105, 0.1337, 0.132], ["O", "8f", 0.1983, 0.1567, 0.7673]], "relaxed_in": "r²SCAN", "starting_structure": "a calculated one from the Materials Project"}, "values": {"host_band_gap_eV": 8.46, "stable_charges": [2, 0, -1, -2], "transition_levels": [{"charges": "+2/0", "above_valence_band_eV": 4.9, "below_conduction_band_eV": 3.56}, {"charges": "0/-1", "above_valence_band_eV": 8.24, "below_conduction_band_eV": 0.22}, {"charges": "-1/-2", "above_valence_band_eV": 8.27, "below_conduction_band_eV": 0.19}]}, "ground_state": {"method": "r²SCAN", "program": "our DFT code", "energy_above_hull_meV_per_atom": 0, "magnetic_order": "none"}, "notes_on_the_results": {"notes": ["Charges from +2 to −2 were calculated, in a supercell of 72 atoms whose images lie 9.6 Å apart. There, at one mean-value k-point, away from Γ, VASP relaxed about 28 defect structures with PBEsol, and then, with r²SCAN, the best at each charge that the defect held. A relaxation stops, often at its first step in the second functional, once it is predicted to gain under 4 meV more in the first or 8 meV in the second, and that gain is counted. One that runs out of steps may have up to 50 meV left. The size correction (after Kumagai and Oba) uses a static permittivity of 7.3 to 9.7 by axis. Of three sites it is on the one that is lowest at a charge of +2, by 0.03 and 0.75 eV in PBEsol. Its other charges were started only there, and on another site its levels may differ. Of the four sites that O has, only three were calculated.", "VASP then ran DD-RSH-CAM on seven of the defect's structures and on the perfect cell, with the atoms held. Those are the states that were stable in r²SCAN or might become so, and the hybrid hasn't tested any other charge. The valence-band top is the perfect cell's highest level, moved by r²SCAN's step from its k-point to the true top, and the gap of 8.5 eV is DD-RSH-CAM's by our DFT code. DD-RSH-CAM's share of exact exchange falls from 100% at short range to 35% at long range, which is the inverse of the crystal's electronic permittivity, and is half way between at 0.3 Å.", "As the Fermi level rises through the gap, the defect's charge goes from +2 to 0, then −1, then −2. (+2/0) lies 4.90 eV above the valence-band top and 3.56 eV below the conduction-band bottom. It takes more than one electron at once (negative U), and there the charge +1 lies 0.17 eV higher. (0/−1) lies 8.24 eV above the valence-band top and 0.22 eV below the conduction-band bottom. (−1/−2) lies 8.27 eV above the valence-band top and 0.19 eV below the conduction-band bottom.", "Counting from the valence-band top, the study from r²SCAN's energies, in HSE06's gap of 6.3 eV, has (+2/0) at 3.18 eV. That puts (+2/0) 3.07 eV below HSE06's conduction-band bottom.", "At a charge of +2, one O atom nearby moves 2.5 Å, into the empty site (so that the vacancy is then on that atom's site), and then has 1 Si at 1.58 Å and 1 Mg at 1.97 Å, while one other O atom moves 1.8 Å towards the site. At a charge of 0, one O atom nearby moves 3.1 Å, to lie between two empty sites, and then has 1 Si at 1.61 Å, while one other O atom moves 2.7 Å towards the site. At a charge of −1, with one unpaired electron and 66% of the atoms' spin on three Ba, one Mg and one O, its nearest Si (at first 1.63 Å away) moves about 0.1 Å inwards, and its nearest Mg (at first 1.96 Å away) moves about 0.2 Å inwards. At a charge of −2, one O atom nearby moves 1.0 Å away from the site, and then has 2 Si at 1.66 to 1.79 Å.", "At a charge of 0, DD-RSH-CAM leaves a force of 1.2 eV/Å, net of any in the perfect cell, on an atom, so that state might gain up to some tenths of an eV by relaxing.", "Where this defect's charge is +2 or +1, an atom has left its site, or a carrier lies some way off, so the defect has no clear centre. The size correction's point charge is then put at whichever of several places, among the defect's parts, makes the correction largest. One point charge describes so extended a defect only roughly, so those energies and their levels are less sure.", "That near the conduction-band bottom, and at so high a charge, (−1/−2) may not lie in the gap at all, given the error of the correction for the cell's size.", "At a charge of +2 the vacancy has moved from the site that is named to a neighbouring one, which may be of another kind. Only the nearest neighbours are listed, so longer bonds may be left out.", "The charge −1 is stable by only 0.01 eV, which is within this method's error, so it may not be stable at all. In our tests on nine oxides of Zn, Cd or main-group metals, DD-RSH-CAM's gap was always wider than the measured one, by 0.7 eV on average. So this gap may be too wide, and levels may lie nearer one edge or both than is given.", "At +2 the search also started with the cation that has lost its O bonded to another anion nearby. The sites were compared without such starts, which only the reported one had. Where that left a charge with several likely forms, r²SCAN relaxed each, and chose among them. At +1 and 0 the hybrid was also run on a form or spin that lay a little higher, and took the lower by its own energies. A lower form that none of the starts leads to isn't ruled out.", "Another form of this crystal is 1 meV per atom lower, so this one may be unstable to a distortion that this supercell can't hold."]}, "run_times": {"this_property": ["Our DFT code, r²SCAN DFPT permittivity and Born charges with their ground state (24 atoms, 30 k-points, further k-points of its own for the field's response): 19 s on 16 vCPUs (AMD EPYC).", "Our DFT code, RPA@r²SCAN dielectric matrix at one q-point with its ground state (24 atoms, 2 k-points, 1,494 empty bands, 150 eV screening cutoff): 41 s on 16 vCPUs (AMD EPYC).", "Our DFT code, DD-RSH-CAM single point (24 atoms, 18 k-points): 57 s on 16 vCPUs (AMD EPYC).", "Our DFT code, DD-RSH-CAM's screened stand-in single point with band energies (24 atoms, 18 k-points, bands at 1 k-point): 85 s on 16 vCPUs (Intel Xeon).", "Our DFT code, r²SCAN single point (24 atoms, 30 k-points): 12 s on 4 vCPUs (AMD EPYC).", "Our DFT code, HSE06 single point with band energies (24 atoms, 18 k-points, bands at 1 k-point): 72 s on 16 vCPUs (AMD EPYC).", "Our DFT code, r²SCAN single point with band energies (24 atoms, 63 k-points, bands at 4 k-points): 9 s on 16 vCPUs (AMD EPYC).", "Our DFT code, r²SCAN DFPT Γ-point phonons, permittivity and Born charges with their ground state (24 atoms, 30 k-points, further k-points of its own for the field's response): 49 s on 16 vCPUs (AMD EPYC).", "pydefect, finite-size charge corrections, 35 runs: 2 to 5 s each on 4 vCPUs, summing to 1.7 min.", "Its runs, timed or not, include those on the perfect crystal, and the semilocal search for the defect's structures."]}}